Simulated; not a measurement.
{"formula": "BaGa2Te2Se2", "space_group": "Cccm", "property": "electronic permittivity and Born charges", "method": {"name": "HSE06 perturbation theory, with the ions held, on the structure from r²SCAN+rVV10", "program": "dft", "known_error": "In our tests of HSE06 on 19 crystals without moments, the electronic permittivity was typically 2% from the measured one, and at worst 35% too low."}, "notes": ["The indices and the reflectance, at normal incidence, hold well below the gap and above the vibrations, and the polarisability is by Clausius and Mossotti's relation. A single permittivity is a mean over directions, and the single index and the reflectance follow from the mean electronic permittivity. The principal indices are listed lowest first, and the birefringence is their spread.", "Tensors have x along a and y in the plane of a and b, and a Born tensor is that of the atom at its site's listed position, with a row for each direction of the field.", "The structure's stability wasn't tested in HSE06.", "The values leave out spin–orbit coupling.", "The remaining notes are on the crystal's structure and ground state.", "The gap in r²SCAN+rVV10 is typically 20 to 30% too narrow, by our tests.", "With spin–orbit coupling a gap in r²SCAN+rVV10 is usually too narrow, so it needn't be nearer the real one than the gap without."], "caution": "Some of these results are doubtful; see the notes after them.", "values": {"electronic_permittivity": 6.23, "refractive_index": 2.5, "principal_refractive_indices": [2.245, 2.53, 2.694], "birefringence": 0.448, "reflectance_below_the_gap": 0.183, "electronic_polarisability_Å3_per_formula_unit": 34.1, "electronic_permittivity_tensor": [[7.26, 0, 0], [0, 5.04, 0], [0, 0, 6.4]], "born_charges_e": [{"site": "Ba", "mean": 2.71, "tensor": [[1.94, 0, 0], [0, 3.25, 0], [0, 0, 2.93]]}, {"site": "Ga", "mean": 2.59, "tensor": [[3.74, 0.29, 0], [0.05, 1.66, 0], [0, 0, 2.35]]}, {"site": "Te", "mean": -1.79, "tensor": [[-2.02, -0.35, 0], [-0.35, -1.31, 0], [0, 0, -2.05]]}, {"site": "Se", "mean": -2.15, "tensor": [[-2.7, -0.28, 0], [-0.31, -1.98, 0], [0, 0, -1.76]]}]}, "structure": {"cell": {"a": 6.545, "b": 11.786, "c": 11.665}, "sites": [["Ba", "4a", 0, 0, 0.25], ["Ga", "8l", 0.0122, 0.2593, 0], ["Te", "8k", 0.25, 0.25, 0.3297], ["Se", "8l", 0.2338, 0.0916, 0]], "relaxed_in": "r²SCAN+rVV10", "starting_structure": "a calculated one, made by putting other elements into a structure from the Materials Project or the Crystallography Open Database and relaxing it with the learned potential PET-OMat"}, "ground_state": {"method": "r²SCAN+rVV10", "program": "dft", "energy_above_hull_meV_per_atom": 19, "magnetic_order": "none"}, "notes_on_the_results": {"notes": ["Those differ slightly, which adds to the error of any difference between the runs, and can by itself fail a check.", "The field's first k-mesh was too coarse, so HSE06's response is from a finer one.", "Where the gap without exact exchange is narrow or closed, as it is here, HSE06's electronic permittivity can be far off."]}, "run_times": {"this_property": ["HSE06 single point (14 atoms, 16 k-points): 21 s on 16 vCPUs (AMD EPYC).", "HSE06 DFPT permittivity and Born charges with their ground state (14 atoms, 16 k-points): 14 min on 32 vCPUs (AMD EPYC).", "r²SCAN DFPT permittivity and Born charges with their ground state (14 atoms, 16 k-points): 1.8 min on 16 vCPUs (AMD EPYC).", "r²SCAN DFPT permittivity and Born charges with their ground state (14 atoms, 48 k-points, further k-points of its own for the field's response): 88 s on 16 vCPUs (AMD EPYC).", "HSE06 DFPT permittivity and Born charges with their ground state (14 atoms, 81 k-points, further k-points of its own for the field's response): 5.1 min on 32 vCPUs (AMD EPYC).", "Together these used 11 vCPU-hours."]}}